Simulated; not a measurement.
{"formula": "RbAgF4", "space_group": "I4/mcm", "property": "band gap", "method": {"name": "HSE06, without phonons or spin–orbit coupling, but for the values that name the coupling", "program": "dft", "known_error": "In our one test on a compound with trivalent Cu, Ag or Au, the mixed-valent AgO, HSE06's gap was a few tenths of an eV narrower than the measured one, though it often overstates other metals' gaps between d levels."}, "notes": ["If this gap lies between the filled and the empty d levels of Ag, excitations within that shell can absorb light far below it.", "Coordinates of k are in the reciprocal axes of the conventional cell."], "structure": {"cell": {"a": 5.984, "c": 12.238}, "sites": [["Rb", "4a", 0, 0, 0.25], ["Ag", "4d", 0, 0.5, 0], ["F", "16l", 0.1626, 0.6626, 0.1094]], "relaxed_in": "r²SCAN", "starting_structure": "a calculated one, made by putting other elements into a structure from the Materials Project or the Crystallography Open Database and relaxing it with the learned potential PET-OMat"}, "values": {"band_gap_eV": 4.0, "gap_type": "indirect", "valence_top_at": "zone-boundary point k = (0, 0, 1)", "conduction_bottom_at": "zone-boundary point k = (0.5, 0.5, 0)", "least_direct_gap_eV": 4.1, "least_direct_gap_at": "zone-boundary point k = (0.5, 0.5, 0)", "band_gap_with_spin_orbit_eV": 3.97}, "ground_state": {"method": "r²SCAN", "program": "dft", "energy_above_hull_meV_per_atom": 9, "band_gap_eV": 2.33, "magnetic_order": "none"}, "notes_on_the_results": {"notes": ["The gap with spin–orbit coupling is HSE06's, less the 0.03 eV that the coupling takes from the gap in r²SCAN on this structure.", "In hindsight, the test on AgO probably shows no error of HSE06's.", "The remaining notes are on the crystal's structure and ground state.", "The crystal lies 9 meV per atom above another structure of this formula, one built by analogy with a form of RbMnF₄, in space group P2_1/c."]}, "run_times": {"this_property": ["HSE06 single point with band energies (12 atoms, 75 k-points, bands at 4 k-points): 16 s on 16 vCPUs (AMD EPYC).", "r²SCAN+SOC single point with band energies (12 atoms, 75 k-points, with a search for the band edges over many further k-points): 11 s on 16 vCPUs (AMD EPYC).", "Together these used 7.2 vCPU-minutes.", "Of these, the runs added for a study of the band edges with spin–orbit coupling (methods run: r²SCAN+SOC) used 2.9 vCPU-minutes.", "A calculation may also rest on runs that weren't added for it."]}}